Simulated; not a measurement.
{"formula": "Al", "space_group": "Fm-3m", "property": "sound speeds, the Debye temperature, and rough estimates of the thermal conductivity", "method": {"name": "Christoffel's equation for sound, starting from the crystal as relaxed in OFR2", "program": "VASP 6.6.1", "run_in": "OFR2", "by_quantity": ["Debye temperature, longitudinal speed of sound, transverse speed of sound: OFR2, from the elastic constants"], "in_general": "The elastic constants, from strained cells in the ground state's own method, give the speeds and the Debye temperature. Cahill's model gives the conductivity of a glass, and Slack's formula a rough one for the crystal, with no scattering calculated and the anharmonicity guessed from Poisson's ratio. In our test on 51 measured crystals, with r²SCAN's elastic constants, Slack's was typically off by a factor of 2.6, either way. The ground state's own program gives the stresses. Our own scripts fit the elastic constants to them, and apply the published formulas."}, "values": {"longitudinal_sound_speed_of_a_polycrystal_in_km/s": 7.15, "shear_sound_speed_of_a_polycrystal_in_km/s": 3.8, "Debye_mean_of_the_sound_speeds_in_km/s": 4.24, "highest_sound_speed_in_any_direction_in_km/s": 7.28, "lowest_sound_speed_in_any_direction_in_km/s": 3.54, "acoustic_impedance_of_a_polycrystal_in_MRayl": 20.2, "Debye_temperature_from_the_elastic_constants_in_K": 502, "least_lattice_thermal_conductivity_at_300_K_by_Cahill's_model_in_W/(m_K)": 1.08, "lattice_thermal_conductivity_at_300_K_by_Slack's_formula_in_W/(m_K)": null}, "structure": {"cell": {"a": 3.991}, "sites": [["Al", "4a", 0, 0, 0]], "relaxed_in": "OFR2", "starting_structure": "a measured one from the Crystallography Open Database"}, "notes_on_the_results": {"notes": ["Sound, from the elastic constants by VASP's OFR2: in a polycrystal 7.15 km/s lengthwise and 3.80 in shear, from a bulk modulus of 89.8 GPa, a shear modulus of 40.7 GPa and a density of 2.82 g/cm³. Its acoustic impedance is 20.2 MRayl.", "The three waves' speeds in km/s are 6.97, 3.98 and 3.98 along a. Over all directions they range from 3.54 to 7.28.", "Debye temperature: 502 K, from a mean speed of 4.24 km/s, which is over the single crystal's directions and weights the slowest waves most.", "Cahill's model gives 1.08 W/(m K) at 300 K for the conductivity that its lattice would have as a glass, which is roughly the least that it could have.", "In OFR2 it is a metal, whose electrons carry and scatter heat, so Slack's estimate is left out."]}, "run_times": {"this_calculation": ["The learned potential PET-OMat, finite-difference Hessian to precondition DFT's relaxation, 2 runs (1 atom): 1 s each on 4 vCPUs (Intel Xeon).", "VASP, OFR2 relaxation in a fixed cell for the elastic constants, 2 runs (1 atom, 29×29×29 k-mesh, 1 step): 49 to 61 s each on 16 vCPUs.", "Together these used 29 vCPU-minutes."]}}